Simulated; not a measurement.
{"formula": "SrLa2HfO6", "space_group": "R3", "property": "refractive index and optical absorption", "method": {"name": "r²SCAN by independent particles, moved to HSE06's gap, without excitons, local fields, phonons or spin–orbit coupling", "program": "dft", "known_error": "In our tests on 54 crystals with direct gaps over 1.2 eV, it missed the refractive index measured below the gap by 3% on average, while Abbe numbers were about a quarter too high, and absorption near the edge was often only half the measured."}, "notes": ["r²SCAN misplaces the f levels of La, so the transitions from or to them are unreliable.", "The remaining notes are on the crystal's structure and ground state.", "The gap in r²SCAN is typically 20 to 30% too narrow, by our tests."], "values": {"refractive_index_at_long_wavelengths": 1.96, "electronic_permittivity": 3.84, "refractive_index_at_589_nm": 2.0, "refractive_index_at_589_nm_by_polarisation": {"across c": 2.01, "along c": 1.97}, "birefringence_at_long_wavelengths": 0.041, "birefringence_at_589_nm": 0.043, "abbe_number": 40, "onset_of_direct_absorption_at_1_per_μm_eV": 5.98, "onset_above_band_gap_eV": 0.3, "onset_of_direct_absorption_at_10_per_μm_eV": 6.12, "direct_absorption_at_589_nm_per_μm": 0, "efficiency_of_an_ideal_solar_cell_0.5_μm_thick_by_direct_absorption_percent": 0.0}, "structure": {"cell": {"a": 6.019, "c": 15.192}, "sites": [["Sr", "3a", 0, 0, 0], ["La", "3a", 0, 0, 0.228], ["La", "3a", 0, 0, 0.7294], ["Hf", "3a", 0, 0, 0.5098], ["O", "9b", 0.0538, 0.3409, 0.1129], ["O", "9b", 0.0648, 0.6626, 0.2699]], "relaxed_in": "r²SCAN", "starting_structure": "a calculated one from the Alexandria database"}, "ground_state": {"method": "r²SCAN", "program": "dft", "energy_above_hull_meV_per_atom": 75, "magnetic_order": "none"}, "notes_on_the_results": {"notes": ["Every transition is moved up by 0.97 eV, which makes the least direct gap 5.97 eV, as in HSE06. The band gap in HSE06 is 5.68 eV, and without phonons nothing is absorbed between the two.", "The transition across r²SCAN's least direct gap, at Γ, is allowed: its Kane energy 2|p|²/m is 1.32 eV, as a mean over polarisations (0.00 across c and 4.0 along c). Another strong transition lies only 0.14 eV higher, and isn't counted.", "The polarisations' onsets lie close together: their spread, from where one reaches 1 per μm to where all do, is 0.04 eV.", "Up to 13 eV, the mean ε₂, smoothed by 0.1 eV, has peaks of 5.4 at 7.0 eV and 5.5 at 8.8 eV.", "The onsets share the error of HSE06's gap. In our tests on crystals other than halides to which it gave 4 to 6 eV, HSE06 missed 14 measured band gaps by 0.4 eV on average, nearly always too narrow, and 28 edges of absorption by as much, either way."]}, "run_times": {"this_property": ["HSE06 single point with band energies (10 atoms, 3×3×3 k-mesh, bands at 7 k-points): 19 s on 16 vCPUs (AMD EPYC).", "r²SCAN single point with independent-particle optics, 2 runs (10 atoms, 5×5×5 k-mesh): 19 s (1 k-point for the optics, 55 empty bands) and 7.0 min (68 empty bands, k·p interpolation between the k-points) on 4 vCPUs (AMD EPYC).", "Together these used 34 vCPU-minutes."]}}